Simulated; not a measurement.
{"what": "The passage of one O atom through monolayer h-BN with a six-atom hole (one ring).", "series": ["Non-metal atoms through monolayer h-BN with a six-atom hole (one ring) (the atom changes)", "O atoms through openings in monolayer h-BN (the opening changes)", "O atoms through sheets with a six-atom hole (one ring) (the sheet changes)"], "method": "Plane-wave PAW DFT in VASP 6.6.1, with Gaussian smearing of 0.01 eV, and a correction of the energy for the cell's dipole. Structures, and every value that names no other method, are from r²SCAN+rVV10 on Γ alone, at its own lattice constant. Structures, paths and vibrations are on quicker settings (450 eV, coarser grids and softer datasets), and the values under energies are single points at 500 eV. At each minimum and top the next lower total moment was tried too. So was the next higher, if the free guest and the empty sheet have that much, if moments were opposed, or if the gap for turning a spin was under 1.2 eV. Where a low-lying state had two or more unpaired electrons on separate atoms, one start with those opposed was tried as well. The values of HSE06+D3(BJ), rev-vdW-DF2, RPBE+D3(0) are single points at those structures, from r²SCAN+rVV10's lowest spin state and any of another total within 0.4 eV, and not their own minima or saddles. D3 is added by the library dftd3, with no three-body term. The periodic cell is neutral, with one guest, and the sheet free-standing, with no substrate or field. Spin is collinear, with no spin–orbit coupling. Energies are static, with no zero-point or thermal terms, except where they say so.", "search": "The learned potential PET-MAD-S 1.6 proposed the structures: it dropped the atom on up to ten spots of each face (or of one, where they're alike) and put it at 16 random places in the sheet, all within 3.5 Å of the defect's middle, and relaxed 1 way through, of which 1 had its minima relaxed in DFT. The minima and tops given here were then relaxed in r²SCAN+rVV10, with every atom free and the cell fixed, by our own optimiser. A hop's images were roughly relaxed across it, each with a spring to its proposed place, and its saddle was then converged with no spring. A saddle's order was tested only in the guest's own vibrations. The atom was also dropped into the widest channel in r²SCAN+rVV10 itself, and straight over the potential's best landing if that lay within the sheet and no other drop had reached it. The path is the lowest over all those hops, which may be joined through copies by symmetry. Hops that looked far lower than the highest weren't climbed. No path was tried on which the atom stays behind in place of one of the sheet's, or carries one away, so a lower route may exist.", "lab_check": "This kind missed its only measured barrier: r²SCAN+rVV10 gives 4.2 eV for H through flat graphene, four times the 1.0 eV that one lab infers for it (Sun et al., arXiv:1912.09220), perhaps of another process. H's binding to graphene is within 3% of a value inferred from its lifetime on graphite, and Si's bond in graphene's vacancy within 4% of its imaged length. Six of seven observed sites or moments are right. The exception is H on h-BN, which is seen on B in a thin film, and here rests unbonded. Nothing is checked for the chalcogenides, or for a barrier at a defect.", "known_errors": "The search can miss a lower path or minimum. Two random cases that were searched again, harder and from another seed, gave the same within 1 meV, which is too few to say how often. The cell's size is still untested for atoms. The other functionals are at the main one's lattice constant, so part of their spread is strain. In graphene and h-BN, RPBE gains about 0.8 eV for each Å by which the sheet's bonds lengthen in all, which can be most of a low barrier, and rev-vdW-DF2 a third of that. ", "definitions": "A minimum counts if the guest has pulled none of the sheet's atoms from its place and lies within 4.3 Å of the defect's axis, or else only where no other was found. A landing is the lowest such one that an atom dropped from that side relaxed into, which can lie within the sheet, or any lower one on the paths at over 0.5 Å from the middle on that side, if the way from there has the same top. A barrier is the path's top over that landing, so it leaves out the energy to get away again afterwards. The binding energy is the free atom's and the empty sheet's, less that of the deepest minimum that counts, which needn't lie on the path. A height is over the sheet's middle plane, as that lies about the atom. ", "empty_sheet": {"cell": "B33N33", "lattice_constant_A": 2.498, "faces_are_alike": true, "widest_straight_channel_radius_to_the_nuclei_A": 2.83, "buckling_A": 0.04, "cell_moment_muB": 0, "gap_between_the_cells_levels_at_Γ_eV": {"r²SCAN+rVV10": 3.07, "HSE06+D3(BJ)": 3.99}, "about": "It was relaxed from the lowest form that an earlier search, in our DFT code, had found from starts near the plain cut. One whose atoms have hopped to other sites could be lower.", "largest_move_as_the_opening_relaxed_A": 0.34}, "free_atom_moment_muB": {"r²SCAN+rVV10": 2.0, "HSE06+D3(BJ)": 2.0, "rev-vdW-DF2": 2.0, "RPBE+D3(0)": 2.0}, "outcome": "From above the atom relaxes as far as it does from below, so no barrier was found on the way in. What holds it back is the depth of its minimum. In r²SCAN+rVV10 the opening holds the atom 3.9 eV more tightly than the perfect sheet's face does, so getting away costs more than passing.", "energies": {"barrier_from_above_eV": {"r²SCAN+rVV10": 0.0}, "binding_energy_eV": {"r²SCAN+rVV10": 5.42, "HSE06+D3(BJ)": 5.31, "rev-vdW-DF2": 5.93, "RPBE+D3(0)": 5.53}, "deepest_minimum_over_half_a_molecule_of_O₂_eV": {"r²SCAN+rVV10": -2.62, "HSE06+D3(BJ)": -2.63, "rev-vdW-DF2": -2.87, "RPBE+D3(0)": -2.64}, "deepest_minimum_over_an_adatom_on_the_perfect_sheet_eV": {"r²SCAN+rVV10": -3.88, "HSE06+D3(BJ)": -3.92, "rev-vdW-DF2": -4.0, "RPBE+D3(0)": -3.92}}, "agreement": {"binding_energy": "The 4 functionals span 0.62 eV (11% of r²SCAN+rVV10's value), and agree on the sign."}, "landing_from_above": {"height_A": 0.07, "nearest_neighbours_A": {"B": [1.49], "N": [1.5]}, "moment_in_the_guest's_paw_sphere_muB": 0.0, "guest_bader_charge_e": -0.88, "largest_move_of_a_sheet_atom_A": 0.47, "cell_moment_muB": 0, "gap_between_the_cells_levels_at_Γ_eV": {"r²SCAN+rVV10": 2.24, "HSE06+D3(BJ)": 3.12}}, "held_in_the_widest_channel": {"about": "In r²SCAN+rVV10 on the quicker settings, with the atom held at the height at which that is narrowest, and all else roughly relaxed on a spring. It needn't be a minimum or a saddle.", "over_the_free_atom_eV": -0.58}, "structures": {"about": "Cartesian positions in Å, from r²SCAN+rVV10, of the guest and then of 24 of the sheet's atoms about its way.", "cell": [[14.99, 0.0, 0.0], [-7.495, 12.982, 0.0], [0.0, 0.0, 14.0]], "empty": ["B -1.15 3.59 0.01", "N 0.00 2.83 0.00", "B 2.53 -2.79 0.01", "N 2.45 -1.42 0.00", "B 2.79 1.61 -0.01", "N 3.76 0.70 -0.01", "B 1.15 3.59 -0.01", "N 2.48 2.91 -0.02", "B 3.68 -0.80 0.00", "B -5.00 -2.89 -0.01", "N -3.75 -3.60 -0.01", "N -5.00 -1.45 -0.01", "N -3.76 0.70 0.01", "B -1.27 -5.08 0.00", "N 0.00 -5.77 0.01", "B -2.53 -2.79 -0.01", "N -1.28 -3.61 0.00", "B -3.68 -0.80 0.00", "N -2.45 -1.42 0.00", "B -2.79 1.61 0.01", "N -2.48 2.91 0.02", "B 1.27 -5.08 0.01", "B 0.00 -3.22 0.00", "N 1.28 -3.61 0.01"], "landing_from_above": ["O -0.85 -1.47 0.03", "B -1.17 3.64 0.07", "N -0.05 2.83 0.06", "B 2.42 -2.72 0.04", "N 2.47 -1.34 0.06", "B 2.80 1.56 0.05", "N 3.83 0.70 0.08", "B 1.13 3.55 0.02", "N 2.46 2.86 0.01", "B 3.72 -0.78 0.06", "B -4.99 -2.92 -0.07", "N -3.80 -3.70 -0.14", "N -4.86 -1.47 -0.01", "N -3.61 0.67 0.06", "B -1.29 -5.14 -0.12", "N -0.02 -5.78 -0.06", "B -2.55 -3.05 -0.11", "N -1.32 -3.73 -0.14", "B -3.54 -0.81 0.01", "N -2.35 -1.65 -0.02", "B -2.71 1.66 0.08", "N -2.50 2.97 0.10", "B 1.17 -4.93 -0.01", "B -0.24 -2.82 -0.03", "N 1.10 -3.45 0.01"]}, "run_times": ["r²SCAN+rVV10 relaxations of the perfect sheet's unit in VASP, at eight lattice constants (2 atoms): 412 s on 8 vCPUs (AMD EPYC).", "r²SCAN+rVV10 relaxation in VASP, with any trials of other spin states, 6 runs (66 to 67 atoms): 265 to 6,323 s each on 16 vCPUs (AMD EPYC).", "a search for resting places and paths, by the learned potential PET-MAD-S 1.6 (67 atoms): 221 s on 8 vCPUs (AMD EPYC).", "r²SCAN+rVV10 relaxation of one image across its path, in VASP (67 atoms): 2,645 s on 16 vCPUs (Intel Xeon).", "single points in VASP, with any trials of other spin states, by r²SCAN+rVV10, rev-vdW-DF2, RPBE+D3(0), 2 runs (66 to 67 atoms): 318 to 1,138 s each on 16 vCPUs (AMD EPYC).", "single points in VASP, with any trials of other spin states, by r²SCAN+rVV10, HSE06+D3(BJ), 2 runs (66 to 67 atoms): 287 to 668 s each on 32 vCPUs (AMD EPYC, Intel Xeon).", "single points in VASP, with any trials of other spin states, by r²SCAN+rVV10, rev-vdW-DF2, RPBE+D3(0), 2 runs (1 to 2 atoms): 364 to 375 s each on 8 vCPUs (AMD EPYC, Intel Xeon).", "single points in VASP, with any trials of other spin states, by r²SCAN+rVV10, HSE06+D3(BJ), 2 runs (1 to 2 atoms): 312 to 446 s each on 8 vCPUs (AMD EPYC).", "single points in VASP, with any trials of other spin states, by r²SCAN+rVV10 (1 atoms): 135 s on 8 vCPUs (AMD EPYC).", "r²SCAN+rVV10 relaxation in VASP, with any trials of other spin states (2 atoms): 500 s on 8 vCPUs (AMD EPYC)."]}